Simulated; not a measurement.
{"series": "Ions by the loss of Cl from SnEt₄₋ₙClₙ, in the gas", "what_changes": "the number of Et ligands that Cl replaces, n", "about": "These values are gathered from the members' own records, and the series may have further members that aren't given here. A pair of members is compared in the methods that have both. The methods disagree on it if two put it in opposite orders, each by more than any stated margin, and it's otherwise too close to tell if one is within that margin. Signs are counted likewise. A percentage is null where the mean size is within the margin. Agreement between methods doesn't show that they're right.", "quantities": [{"quantity": "the threshold at 0 K of dissociative attachment, with the electron on what is lost, in eV", "methods_and_checks": ["A threshold is the least energy that an electron has to bring for the parts at rest, with no barrier or resonance calculated, and a negative one means that the step gives out energy. Single points in PySCF, in a triple-zeta basis with diffuse functions (quadruple zeta for CCSD(T)), on ωB97X-D3(BJ) structures, with a shared spin–orbit shift and, unless the value is vertical, zero-point energy. A member may never have been made. Each ion has the lowest form that any start reached. Other isomers weren't searched for, and may lie lower. Thresholds of attachment aren't checked against measurements."], "members": [{"member": "e⁻ + SnEt3Cl → SnEt3 + Cl⁻", "ωB97M-V": 0.72, "PBE0-D3(BJ)": 0.73, "r²SCAN-D4": 0.65, "B2GP-PLYP-D3(BJ)": 0.76}, {"member": "e⁻ + SnEt2Cl2 → SnEt2Cl + Cl⁻", "ωB97M-V": 0.5, "PBE0-D3(BJ)": 0.5, "r²SCAN-D4": 0.43, "B2GP-PLYP-D3(BJ)": 0.53, "CCSD(T)": 0.56}, {"member": "e⁻ + SnEtCl3 → SnEtCl2 + Cl⁻", "ωB97M-V": 0.17, "PBE0-D3(BJ)": 0.16, "r²SCAN-D4": 0.08, "B2GP-PLYP-D3(BJ)": 0.18, "CCSD(T)": 0.24}, {"member": "e⁻ + SnCl4 → SnCl3 + Cl⁻", "ωB97M-V": -0.03, "PBE0-D3(BJ)": -0.04, "r²SCAN-D4": -0.11, "B2GP-PLYP-D3(BJ)": -0.02, "CCSD(T)": 0.07}], "agreement": {"margin": 0.05, "all methods": {"on_each_member's_sign": {"agree": 3, "disagree": 1}, "on_each_pair's_order": {"agree": 6, "disagree": 0}}, "PBE0-D3(BJ) against ωB97M-V": {"on_each_member's_sign": {"agree": 3, "disagree": 0, "too_close_to_tell": 1}, "on_each_pair's_order": {"agree": 6, "disagree": 0}, "mean_difference": -0.0025, "mean_absolute_difference_as_percent_of_the_mean_size": 2.1, "mean_absolute_difference_in_changes_between_members_as_percent_of_their_mean_size": 2.7}, "r²SCAN-D4 against ωB97M-V": {"on_each_member's_sign": {"agree": 3, "disagree": 0, "too_close_to_tell": 1}, "on_each_pair's_order": {"agree": 6, "disagree": 0}, "mean_difference": -0.0775, "mean_absolute_difference_as_percent_of_the_mean_size": 21.8, "mean_absolute_difference_in_changes_between_members_as_percent_of_their_mean_size": 2.7}, "B2GP-PLYP-D3(BJ) against ωB97M-V": {"on_each_member's_sign": {"agree": 3, "disagree": 0, "too_close_to_tell": 1}, "on_each_pair's_order": {"agree": 6, "disagree": 0}, "mean_difference": 0.0225, "mean_absolute_difference_as_percent_of_the_mean_size": 6.3, "mean_absolute_difference_in_changes_between_members_as_percent_of_their_mean_size": 4.3}, "CCSD(T) against ωB97M-V": {"on_each_member's_sign": {"agree": 2, "disagree": 0, "too_close_to_tell": 1}, "on_each_pair's_order": {"agree": 3, "disagree": 0}, "mean_difference": 0.0767, "mean_absolute_difference_as_percent_of_the_mean_size": 32.9, "mean_absolute_difference_in_changes_between_members_as_percent_of_their_mean_size": 7.5}}}, {"quantity": "the threshold at 0 K of dissociative ionisation, in eV", "methods_and_checks": ["A threshold is the least energy that an electron has to bring for the parts at rest, with no barrier or resonance calculated, and a negative one means that the step gives out energy. Single points in PySCF, in a triple-zeta basis with diffuse functions (quadruple zeta for CCSD(T)), on ωB97X-D3(BJ) structures, with a shared spin–orbit shift and, unless the value is vertical, zero-point energy. A member may never have been made. Each ion has the lowest form that any start reached. Other isomers weren't searched for, and may lie lower. The check that follows covers only the members that are marked as within it. On 16 measured thresholds of dissociative ionisation (of halomethanes, three hydrides and three carbonyls), ωB97M-V is off by a mean of 0.25 eV (2.1%), which passes the limit of 3% that was set beforehand, as do its trends."], "members": [{"member": "e⁻ + SnEt3Cl → SnEt3⁺ + Cl + 2 e⁻", "ωB97M-V": 10.42, "PBE0-D3(BJ)": 10.33, "r²SCAN-D4": 10.41, "B2GP-PLYP-D3(BJ)": 10.35}, {"member": "e⁻ + SnEt2Cl2 → SnEt2Cl⁺ + Cl + 2 e⁻", "ωB97M-V": 10.84, "PBE0-D3(BJ)": 10.74, "r²SCAN-D4": 10.8, "B2GP-PLYP-D3(BJ)": 10.76, "CCSD(T)": 10.86}, {"member": "e⁻ + SnEtCl3 → SnEtCl2⁺ + Cl + 2 e⁻", "ωB97M-V": 11.42, "PBE0-D3(BJ)": 11.34, "r²SCAN-D4": 11.39, "B2GP-PLYP-D3(BJ)": 11.34, "CCSD(T)": 11.43}, {"member": "e⁻ + SnCl4 → SnCl3⁺ + Cl + 2 e⁻", "ωB97M-V": 12.23, "PBE0-D3(BJ)": 12.17, "r²SCAN-D4": 12.24, "B2GP-PLYP-D3(BJ)": 12.17, "CCSD(T)": 12.23}], "agreement": {"margin": 0.05, "all methods": {"on_each_member's_sign": {"agree": 4, "disagree": 0}, "on_each_pair's_order": {"agree": 6, "disagree": 0}}, "PBE0-D3(BJ) against ωB97M-V": {"on_each_member's_sign": {"agree": 4, "disagree": 0}, "on_each_pair's_order": {"agree": 6, "disagree": 0}, "mean_difference": -0.0825, "mean_absolute_difference_as_percent_of_the_mean_size": 0.7, "mean_absolute_difference_in_changes_between_members_as_percent_of_their_mean_size": 2.2}, "r²SCAN-D4 against ωB97M-V": {"on_each_member's_sign": {"agree": 4, "disagree": 0}, "on_each_pair's_order": {"agree": 6, "disagree": 0}, "mean_difference": -0.0175, "mean_absolute_difference_as_percent_of_the_mean_size": 0.2, "mean_absolute_difference_in_changes_between_members_as_percent_of_their_mean_size": 2.8}, "B2GP-PLYP-D3(BJ) against ωB97M-V": {"on_each_member's_sign": {"agree": 4, "disagree": 0}, "on_each_pair's_order": {"agree": 6, "disagree": 0}, "mean_difference": -0.0725, "mean_absolute_difference_as_percent_of_the_mean_size": 0.6, "mean_absolute_difference_in_changes_between_members_as_percent_of_their_mean_size": 1.2}, "CCSD(T) against ωB97M-V": {"on_each_member's_sign": {"agree": 3, "disagree": 0}, "on_each_pair's_order": {"agree": 3, "disagree": 0}, "mean_difference": 0.01, "mean_absolute_difference_as_percent_of_the_mean_size": 0.1, "mean_absolute_difference_in_changes_between_members_as_percent_of_their_mean_size": 1.4}}}, {"quantity": "the threshold at 0 K of dissociative attachment, with the electron on what remains, in eV", "methods_and_checks": ["A threshold is the least energy that an electron has to bring for the parts at rest, with no barrier or resonance calculated, and a negative one means that the step gives out energy. Single points in PySCF, in a triple-zeta basis with diffuse functions (quadruple zeta for CCSD(T)), on ωB97X-D3(BJ) structures, with a shared spin–orbit shift and, unless the value is vertical, zero-point energy. A member may never have been made. Each ion has the lowest form that any start reached. Other isomers weren't searched for, and may lie lower. Thresholds of attachment aren't checked against measurements."], "members": [{"member": "e⁻ + SnEt3Cl → SnEt3⁻ + Cl", "ωB97M-V": 2.69, "PBE0-D3(BJ)": 2.74, "r²SCAN-D4": 2.67, "B2GP-PLYP-D3(BJ)": 2.67}, {"member": "e⁻ + SnEt2Cl2 → SnEt2Cl⁻ + Cl", "ωB97M-V": 1.78, "PBE0-D3(BJ)": 1.84, "r²SCAN-D4": 1.81, "B2GP-PLYP-D3(BJ)": 1.75, "CCSD(T)": 1.73}, {"member": "e⁻ + SnEtCl3 → SnEtCl2⁻ + Cl", "ωB97M-V": 0.68, "PBE0-D3(BJ)": 0.74, "r²SCAN-D4": 0.74, "B2GP-PLYP-D3(BJ)": 0.62, "CCSD(T)": 0.66}, {"member": "e⁻ + SnCl4 → SnCl3⁻ + Cl", "ωB97M-V": -0.53, "PBE0-D3(BJ)": -0.51, "r²SCAN-D4": -0.51, "B2GP-PLYP-D3(BJ)": -0.64, "CCSD(T)": -0.54}], "agreement": {"margin": 0.05, "all methods": {"on_each_member's_sign": {"agree": 4, "disagree": 0}, "on_each_pair's_order": {"agree": 6, "disagree": 0}}, "PBE0-D3(BJ) against ωB97M-V": {"on_each_member's_sign": {"agree": 4, "disagree": 0}, "on_each_pair's_order": {"agree": 6, "disagree": 0}, "mean_difference": 0.0475, "mean_absolute_difference_as_percent_of_the_mean_size": 3.3, "mean_absolute_difference_in_changes_between_members_as_percent_of_their_mean_size": 1.2}, "r²SCAN-D4 against ωB97M-V": {"on_each_member's_sign": {"agree": 4, "disagree": 0}, "on_each_pair's_order": {"agree": 6, "disagree": 0}, "mean_difference": 0.0225, "mean_absolute_difference_as_percent_of_the_mean_size": 2.3, "mean_absolute_difference_in_changes_between_members_as_percent_of_their_mean_size": 2.3}, "B2GP-PLYP-D3(BJ) against ωB97M-V": {"on_each_member's_sign": {"agree": 4, "disagree": 0}, "on_each_pair's_order": {"agree": 6, "disagree": 0}, "mean_difference": -0.055, "mean_absolute_difference_as_percent_of_the_mean_size": 3.9, "mean_absolute_difference_in_changes_between_members_as_percent_of_their_mean_size": 2.8}, "CCSD(T) against ωB97M-V": {"on_each_member's_sign": {"agree": 3, "disagree": 0}, "on_each_pair's_order": {"agree": 3, "disagree": 0}, "mean_difference": -0.0267, "mean_absolute_difference_as_percent_of_the_mean_size": 2.7, "mean_absolute_difference_in_changes_between_members_as_percent_of_their_mean_size": 1.7}}}]}